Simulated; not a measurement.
{"formula": "CsHgNpTe3", "space_group": "Cmcm", "property": "relaxed structure and formation energy", "method": {"name": "r²SCAN+rVV10", "program": "dft", "known_error": "On compounds of Pa to Cm in our tests, with or without rVV10, it missed over 50 measured formation enthalpies by 0.07 to 0.08 eV per atom and 147 volumes by 2.2% on average. Its competing phases and elements may have used any of our builds."}, "notes": ["A learned potential took the relaxation's first steps, and DFT finished it. No distortion of lower symmetry was looked for, except any that an order of spins or orbitals brings, so the crystal may be unstable against one.", "The values with spin–orbit coupling rest on a further run, with no atom moved and the spins started along c. All the others leave it out. With Pa to Cm we haven't tested the coupling's effect on the formation energy against measurement, and it can differ much between functionals and between programs.", "In our tests the cohesive energies of Th to Cm missed by up to 1 eV per atom.", "A label such as Te1 counts that element's sites, in the structure's order.", "Our list of phases has no other structure of this formula, so none was compared.", "A partly filled 5f shell has several states in r²SCAN, and a calculation can end in one that is up to 0.1 eV per atom above the lowest, with another gap and another ranking of the magnetic orders.", "The moments on neptunium are the spins alone, without the orbital moment, which opposes the spin and is usually as large or larger. The real moments on neptunium, and their order, may be quite different, or they may vanish.", "Neptunium has no stable isotope, so this crystal is radioactive.", "Its two gaps alone don't show whether spin–orbit coupling has inverted the bands.", "With moments on an open 5f shell, the gap in r²SCAN+rVV10 was typically one to two thirds of HSE06's in our tests, both without spin–orbit coupling, which may narrow them.", "With spin–orbit coupling a gap in r²SCAN+rVV10 is usually too narrow, unless the bands are inverted, so it needn't be nearer the real one than the gap without.", "r²SCAN+rVV10 can choose the wrong magnetic order, or give one to a crystal that really has none."], "caution": "Some of these results are doubtful; see the notes after them.", "structure": {"cell": {"a": 4.578, "b": 16.619, "c": 11.929}, "sites": [["Cs", "4c", 0, 0.251, 0.25], ["Hg", "4c", 0, 0.5441, 0.25], ["Np", "4a", 0, 0, 0], ["Te", "4c", 0, 0.9344, 0.25], ["Te", "8f", 0, 0.3715, 0.5476]], "relaxed_in": "r²SCAN+rVV10", "before_relaxation": {"source": "a calculated one from the Open Quantum Materials Database", "space_group": "Cmcm", "cell": {"a": 4.593, "b": 17.292, "c": 11.866}, "sites": [["Cs", "4c", 0, 0.2491, 0.25], ["Hg", "4c", 0, 0.5382, 0.25], ["Np", "4a", 0, 0, 0], ["Te", "4c", 0, 0.9327, 0.25], ["Te", "8f", 0, 0.3779, 0.5465]]}}, "values": {"formation_energy_eV_per_atom": -1.058, "energy_above_hull_meV_per_atom": 0, "cohesive_energy_eV_per_atom": 3.38, "band_gap_eV": 0.59, "gap_is_direct": true, "least_direct_gap_eV": 0.59, "density_g_per_cm3": 6.98, "volume_Å3_per_atom": 37.82, "magnetic_order": "ferromagnetic", "kind_of_order_is_decided_in_this_method": false, "net_moment_μB_per_formula_unit": 4.0, "formation_energy_with_spin_orbit_eV_per_atom": -1.027, "band_gap_with_spin_orbit_eV": 0.38, "dimensions_of_bonding": 3, "is_polar": false, "nearest_neighbours_Å": {"Hg–Te": 2.79, "Np–Te": 3.18, "Cs–Te": 3.81}, "neighbours": {"Cs": "8 Te (2 at 3.81, 4 at 3.90 and 2 at 4.08 Å)", "Hg": "4 Te (2 at 2.79 and 2 at 2.93 Å) [HgTe₄ tetrahedron, angles 103 to 120°]", "Np": "6 Te at 3.18 Å [NpTe₆ octahedron, angles 86 to 94°]", "Te1": "2 Hg at 2.93 Å, 2 Np at 3.18 Å and 2 Cs at 3.81 Å", "Te2": "1 Hg at 2.79 Å, 2 Np at 3.18 Å and 3 Cs (2 at 3.90 and 1 at 4.08 Å)"}, "shortest_distances_of_other_pairs_Å": {"Hg–Np": 3.83}, "lowest_mixture_of_other_formulas": [{"formula": "Cs2Hg3Te4", "space_group": "Ibam", "share_of_atoms": 0.375, "formation_energy_eV_per_atom": -0.629, "structure_is_by_analogy": true}, {"formula": "CsNpTe2", "space_group": "P6_3/mmc", "share_of_atoms": 0.333, "formation_energy_eV_per_atom": -1.447, "structure_is_from": "Alexandria"}, {"formula": "NpTe2", "space_group": "P4/nmm", "share_of_atoms": 0.25, "formation_energy_eV_per_atom": -1.217, "structure_is_from": "the Materials Project"}, {"formula": "Hg", "share_of_atoms": 0.042}], "energy_above_that_mixture_meV_per_atom": -36}, "notes_on_the_results": {"notes": ["The hull is built from a list of measured and predicted phases of these elements, in the same method. Most of those were relaxed by a learned potential and then loosely by DFT, which in a few left the potential's cell as it was. Where a further search of such a phase's structure and magnetic order ended lower and lowers the hull, that result counts.", "Through its 4 Te, Hg shares edges with 4 Np, and corners with 2 Hg (Hg–Te–Hg 103°). Through its 6 Te, Np shares edges with 4 Hg and 2 Np, and corners with 2 Np (Np–Te–Np 140°). That count leaves out Cs.", "The formation energy is relative to bcc Cs, solid Hg, α-Np and trigonal Te.", "The magnetic order is undecided, since the lowest states are too close to rank with confidence.", "The gap depends on the order: in r²SCAN+rVV10 and on the same k-points, another state, with opposed spins and no net moment, has a gap that is 0.07 eV wider.", "The band gap is direct, at Γ. Both edges of the gap belong to the majority spin."]}, "run_times": {"relaxation_and_ground_state": ["The learned potential PET-OMat, first guess at the structure, which DFT may not use (12 atoms): 7 s on 4 vCPUs (Intel Xeon).", "r²SCAN+rVV10 single point, 2 runs (12 atoms, spin-polarised): 95 s (40 k-points, light settings) and 3.6 min (24 k-points) on 4 vCPUs (Intel Xeon).", "r²SCAN+rVV10 single point, 13 runs (spin-polarised): from 19 s (12 atoms, 128 k-points, light settings) to 9.0 min (48 atoms, 32 k-points, light settings) on 16 vCPUs, summing to 21 min.", "r²SCAN+rVV10 relaxation, 3 runs (spin-polarised): from 60 s (12 atoms, 96 k-points, 2 steps) to 5.4 min (24 atoms, 48 k-points, 2 steps) on 16 vCPUs, summing to 10 min.", "r²SCAN+rVV10 single point with band energies, 3 runs (12 atoms, spin-polarised): from 71 s (48 k-points, bands at 10 k-points) to 2.8 min (96 k-points, bands at 82 k-points) on 16 vCPUs (Intel Xeon), summing to 5.5 min.", "r²SCAN+rVV10+SOC single point with band energies (12 atoms, 48 k-points, bands at 10 k-points): 6.8 min on 32 vCPUs (Intel Xeon).", "r²SCAN+rVV10+SOC single point with band energies (12 atoms, 48 k-points, with a search for the band edges over many further k-points): 28 min on 16 vCPUs (Intel Xeon).", "Together these used 21 vCPU-hours."]}}